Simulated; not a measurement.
{"formula": "NiSnSe4", "space_group": "C2/m", "property": "optical response and colour of a metal", "method": {"name": "r²SCAN+rVV10", "program": "dft", "known_error": "In our tests on 21 metals, its reflectance near 633 nm missed the measured one by 4 percentage points in the median, but by 19 to 28 in copper, TiN and AuAl₂, and in an earlier test by 38 in VN."}, "notes": ["The spectrum is that of independent particles, without local fields or spin–orbit coupling. The free electrons' damping isn't calculated, but taken as 0.1 eV. The transitions between bands are smeared by 0.1 eV, and their lifetimes, which would smooth peaks and dips, are left out.", "A reflectance is a flat surface's at normal incidence, and the colour is that of its mirror reflection in daylight. They and ε are means over polarisations. The film is free-standing and has that mean ε, and the sunlight is AM1.5G. The sphere is far smaller than the wavelength, and a value for a range is a mean over photon energy. The dip is the lowest clear local minimum from 390 to 750 nm, and its place is only rough.", "Local fields would change ε most for light polarised perpendicular to its layers."], "caution": "Some of these results are doubtful; see the notes after them.", "structure": {"cell": {"a": 11.377, "b": 3.705, "c": 6.372, "beta": 100.37}, "sites": [["Ni", "2a", 0, 0, 0], ["Sn", "2d", 0, 0.5, 0.5], ["Se", "4i", 0.1325, 0, 0.3454], ["Se", "4i", 0.3818, 0, 0.0979]], "relaxed_in": "r²SCAN+rVV10", "starting_structure": "a calculated one from the Open Quantum Materials Database"}, "values": {"unscreened_plasma_energy_of_free_electrons_eV": null, "polarisation_of_plasmon_and_onset": "none, as they are those of the mean ε", "lowest_plasmon_eV": null, "interband_onset_eV": null, "reflectance_percent": {"450 nm": 34, "550 nm": 42, "633 nm": 55, "650 nm": 55}, "permittivity_at_633_nm": {"ε1": -2.2, "ε2": 17}, "dip_in_reflectance": {"wavelength_nm": 460, "reflectance_percent": 32}, "interband_ε2": {"0.5 eV": 8.8, "0.75 eV": 18, "1 eV": 24, "1.25 eV": 25, "1.5 eV": 24, "2 eV": 16, "3 eV": 9.4, "5 eV": 5.7}, "plasmonic_quality_−ε1/ε2_at_633_nm": 0.13, "colour_CIELAB": {"L*": 72, "a*": 8, "b*": 12, "C*": 15}, "sunlight_absorbed_by_an_opaque_piece_percent": 52, "daylight_through_a_10_nm_film_percent": 40, "width_of_hyperbolic_range_eV": 0.0, "absorption_of_a_small_sphere_in_water_um2_per_um3": {"400 to 700 nm": 19, "700 to 1350 nm": 4.0}, "mean_interband_ε2_from_800_to_2500_nm": 21}, "ground_state": {"method": "r²SCAN+rVV10", "program": "dft", "energy_above_hull_meV_per_atom": 62, "magnetic_order": "none"}, "notes_on_the_results": {"notes": ["In this method it is a semimetal, whose few free carriers depend on how the Fermi level is smeared. Their plasma energy comes out about 1.0 eV (1.2 at 3° from a, 0.9 along b and 0.8 nearly perpendicular to the ab plane), which is too rough to count as a value, and the plasmon gets none either.", "Up to 8 eV, the mean ε₂ of the transitions between bands has local peaks of 25 at 1.4 eV, 10 at 2.9 eV and 7.9 at 6.0 eV. It is already over 1 at 0.3 eV, the lowest energy that is looked at, so no onset is given.", "At 633 nm, by axis, ε is −7.8 + 18i along a, −1.6 + 15i along b and 2.7 + 19i perpendicular to the ab plane. Depending on the polarisation, the reflectance runs from 51 to 61%, a contrast of 9 points by the unrounded values.", "Between 0.5 and 5 eV, a small sphere of it in water absorbs with its most prominent peak at 4.84 eV, where its cross-section for each volume is 51 μm² per μm³ and ε is −0.21 + 7.3i for the polarisation that absorbs most. The sphere's plasmon needs ε₁ near −3.5 and a small ε₂.", "From 5.76 eV to 7.27 eV, ε₁ is negative for one polarisation and positive for another, and that is the widest of several such stretches. But to count as hyperbolic it has to be larger in size than ε₂ in both, and no such range is 0.05 eV wide. Within that stretch it comes nearest at 6.52 eV, where ε is −3.1 + 6.1i at 30° from c and 3.1 + 5.0i at 41° from a.", "The remaining notes are on the crystal's structure and ground state.", "The crystal's relaxation began in space group P-1 with 6 atoms in the primitive cell, and ended within 0.03 Å of the higher symmetry of space group C2/m."]}, "run_times": {"this_property": ["r²SCAN+rVV10 single point with independent-particle optics (6 atoms, 432 k-points, 91 bands, k·p interpolation between the k-points): 42 s on 16 vCPUs (AMD EPYC)."]}}